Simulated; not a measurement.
{"property": "migration barrier of a dopant or an impurity", "host": "SrTiO3", "host_structure": "tetragonal", "guest": "F", "defect": "interstitial F", "charge": -1, "unpaired_electrons": 0, "choice_of_charge": "A rough first look in r²SCAN tried the charges +1 and −1. This one was taken as the lowest of those over part of the gap. It needn't be the stable one at a given Fermi level.", "definition": "The highest point of the lowest path that was found on which the guest can travel without end in at least one direction, counted from the defect's lowest form (a form is a relaxed local minimum), at a fixed charge and spin. As for diffusion in equilibrium, the path needn't pass through that form, though a guest that starts there has to get out of it first. The guest may take a host atom's site while that atom stays beside it (within 3.3 Å for the lowest form, unless the path has a lower one, and about 4.7 Å on the way, or 0.3 Å more in the larger cell). It leaves out the energy to form the defect, and any trapping at others.", "method": "Plane-wave PAW DFT in our DFT code, on the host's r²SCAN lattice, with the supercell fixed and all atoms free. Forms were relaxed from many starts and joined by climbing-image elastic bands, in r²SCAN at 420 eV, in 80 sites with one mean-value k-point. The search then went on from its low forms and hops in 270 sites with one mean-value k-point. In all it took 132 relaxations and 113 bands in r²SCAN. r²SCAN's barrier is from single points on the deciding structures, at 520 eV with 2×2×2 k-points. HSE06's adds to each of those the change from r²SCAN to HSE06 in the 80-site cell, where both relaxed the forms and the bands. HSE06 had no search of its own. The barrier has no spin polarisation. Single points at 420 eV, with the searches' k-points, then tested the lowest form and the highest saddle against r²SCAN's triplet and, if that lay under 2.5 eV above, against a start with opposite spins. Warnings about magnetism can come from those. A charged cell has a uniform background, and no correction, which would nearly cancel in a barrier. There is no zero-point, thermal, spin–orbit or added dispersion term.", "known_errors": "Against measured barriers of interstitials, r²SCAN missed 13 in covalent semiconductors, mostly silicon, by 0.11 eV on average (at worst 0.75 too low); 5 of H, Li and He in TiO₂, SnO₂ and In₂O₃ by 0.42 eV on average (at worst 1.15 too low); and 10 loosely measured ones, most in nitrides, by 0.43 eV on average (at worst 1.15 too low). HSE06 did about as well. None was of a halogen or in HfO₂, ZrO₂ or Al₂O₃, and a measured barrier can include trapping or be along a harder direction. The search can miss a lower form or path. A second one, with other random starts and twice the effort, moved 3 of 97 barriers by over 0.1 eV. VASP, on the same structures, came within 0.02 eV of 18 r²SCAN barriers of closed-shell defects in hosts with a gap, on average, and 0.11 at worst.", "migration_barrier_eV": {"r2SCAN": 0.92, "HSE06": 0.88}, "r2SCAN_barrier_is_for_travel": "within the (1 1 0) plane, to within about 0.05 eV", "directions": {"about": "These are r²SCAN's as relaxed, and those by extent count from form A. Directions and planes are in the conventional cell, and stand for their equivalents, which together may span more dimensions than one path does. All but the lowest had a lighter search, and so are upper bounds.", "r2SCAN_barriers_by_extent_of_travel_eV": {"along [1 -1 0]": 0.91, "within the (1 1 0) plane": 0.93, "in all three dimensions": 1.03}}, "path": {"about": "Structures and energies here are r²SCAN's as relaxed, before the final single points, and energies count from form A. A letter stands for all of a form's copies by symmetry, and a hop may be taken either way. Up to five of the lowest forms are listed, with those on the path. Other atoms than those named may lie well off their sites.", "forms": {"A": {"r2SCAN_energy_eV": 0.0, "is": "F between the sites. Nearest to the guest are 2 Ti at 2.14 to 2.15 Å, 3 O at 2.16 to 2.34 Å and 2 Sr at 2.33 Å."}, "B": {"r2SCAN_energy_eV": 0.0, "is": "F between the sites. Nearest to the guest are 2 Ti at 2.14 to 2.15 Å, 3 O at 2.16 to 2.35 Å and 2 Sr at 2.33 to 2.34 Å."}, "C": {"r2SCAN_energy_eV": 0.02, "is": "F between the sites. Nearest to the guest are 2 Ti at 2.14 Å, 3 O at 2.16 to 2.34 Å, 2 Sr at 2.33 to 2.35 Å and 1 O at 2.68 Å."}, "D": {"r2SCAN_energy_eV": 0.03, "is": "F between the sites, with a displaced O atom 2.2 Å from it. Nearest to the guest are 2 Ti at 2.13 to 2.14 Å, 3 O at 2.16 to 2.34 Å, 2 Sr at 2.33 to 2.34 Å and 1 O at 2.66 Å."}, "E": {"r2SCAN_energy_eV": 0.1, "is": "F on a site of O, with a displaced O atom 4.1 Å from it. Nearest to the guest are 1 Ti at 2.11 Å, 1 Ti at 2.35 Å and 2 O at 2.61 Å."}, "F": {"r2SCAN_energy_eV": 0.13, "is": "F 0.3 Å from a site of O, with a displaced O atom 3.9 Å from it. Nearest to the guest are 2 Ti at 2.10 to 2.19 Å, 3 O at 2.39 to 2.56 Å and 2 Sr at 2.52 to 2.55 Å."}, "G": {"r2SCAN_energy_eV": 0.46, "is": "F on a site of O, with a displaced O atom 2.8 Å from it. Nearest to the guest are 2 Ti at 2.13 Å."}}, "hops": [{"hop": 1, "between": ["A", "B"], "largest_moves": "F by 1.1 Å", "r2SCAN_energies_along_it_eV": [0.02, 0.02, 0.16, 0.05, 0.0]}, {"hop": 2, "between": ["F", "A"], "largest_moves": "O by 1.3 Å and F by 0.9 Å", "r2SCAN_energies_along_it_eV": [0.15, 0.19, 0.6, 0.18, 0.01]}, {"hop": 3, "between": ["F", "E"], "largest_moves": "O by 1.2 Å", "r2SCAN_energies_along_it_eV": [0.15, 0.19, 0.91, 0.33, 0.1], "is_the_highest": true}], "a_sequence_of_hops_that_repeats": [1, 1, 2, 3, 3, 2], "at_the_highest_saddle": "Nearest to the guest are 1 Ti at 2.08 Å, 1 Ti at 2.31 Å, 2 O at 2.46 to 2.57 Å and 1 Sr at 2.55 Å."}, "r2SCAN_as_relaxed_by_sites_in_the_supercell_eV": {"80": 0.97, "270": 0.92, "80, for the larger cell's form and saddle": 0.92}, "structures": {"about": "The cells are the host's r²SCAN ones. The atoms are those within 4.5 Å of the guest, in Å from it, as r²SCAN relaxed them. The saddle needn't lie beside the lowest form.", "space_group": "I4/mcm (140)", "conventional_cell_ang": [[5.518, 0.0, 0.0], [0.0, 5.518, 0.0], [0.0, 0.0, 7.827]], "supercell_ang": [[-16.554, 0.0, 0.0], [0.0, 16.554, 0.0], [8.277, -8.277, -11.741]], "lowest_form": ["F 0.00 0.00 0.00", "Ti 0.90 -0.89 1.73", "Ti 0.90 -0.88 -1.74", "O 1.53 -1.53 0.01", "Sr -2.13 -0.95 0.01", "Sr 0.96 2.13 -0.01", "O -0.50 0.61 -2.20", "O -0.64 0.48 2.20", "O -1.91 1.89 0.01", "O 2.11 0.57 1.85", "O -0.60 -2.14 -1.82", "O 2.24 0.46 -1.83", "O -0.48 -2.27 1.86", "Ti -1.84 1.86 1.94", "Ti -1.83 1.87 -1.97", "O -3.25 0.45 -1.93", "O -0.48 3.22 1.97", "Sr 3.78 -0.81 0.00", "Sr 0.84 -3.78 -0.01", "O 2.18 -2.33 -2.20", "O 2.31 -2.20 2.22", "O -0.61 3.36 -1.94", "O -3.40 0.60 1.95", "O 0.85 -0.88 -3.92", "O 0.85 -0.87 3.94", "O 3.62 1.98 0.02", "O -2.01 -3.64 0.02", "O 2.15 3.23 -1.98", "Sr 0.87 1.87 3.86", "Sr -1.86 -0.85 -3.88", "O -3.25 -2.16 2.02", "Sr -1.88 -0.87 3.91", "Sr 0.89 1.89 -3.91"], "highest_saddle": ["F 0.00 0.00 0.00", "Ti -0.23 -0.08 2.07", "Ti -0.37 -0.22 -2.27", "O -1.59 -1.43 -1.22", "Sr 2.55 -0.08 -0.01", "O 1.26 1.29 -1.83", "O 1.13 1.37 1.93", "Sr -0.21 2.64 -0.03", "O 1.25 -1.38 1.97", "O -1.61 1.24 1.83", "O 1.11 -1.52 -2.08", "O -1.49 -1.50 1.87", "O -1.55 1.30 -1.98", "Sr -0.15 -2.88 0.04", "Sr -3.04 -0.01 0.05", "O 2.53 -2.79 -0.04", "O 2.57 2.78 -0.01", "O -0.25 -0.02 3.88", "O -1.32 -1.13 -3.53", "O 0.31 0.47 -4.00", "O -2.98 2.73 -0.04", "Ti 2.48 2.62 -1.95", "Ti 2.53 2.68 1.95", "Ti 2.54 -2.84 -1.94", "O -3.13 -2.93 0.00", "Ti 2.54 -2.84 1.99", "Ti -2.80 -2.66 -1.98", "Ti -2.98 2.69 -1.94", "O 3.89 1.23 1.85", "Ti -2.98 2.69 1.99"]}, "warnings_in_any_run_including_those_set_aside": {"cutoff_below_recommended": "The cutoff of 420 eV is below the recommended 500 eV.", "changed_orbitals": "An atom's p, d or f electrons moved to other orbitals or atoms between two SCF runs.", "neb_end_point": "The last end point is at least 0.010 eV higher than another geometry on the same side of the energy maximum, so the barrier from this end point is underestimated.", "lost_moment": "An atom or the cell lost its initial magnetic moment."}, "run_times": ["a first look at one charge, with several r²SCAN relaxations side by side, in our DFT code (81 atoms): 205 s on 16 vCPUs (AMD EPYC).", "a stretch of the search, which is many r²SCAN relaxations and elastic bands, in our DFT code, 6 runs (81 to 271 atoms): 3,565 to 7,295 s each on 16 vCPUs (AMD EPYC).", "r²SCAN single point, in our DFT code, 2 runs (81 atoms): 17 to 21 s each on 16 vCPUs (AMD EPYC).", "r²SCAN single point, at the higher cutoff and on the finer mesh, in our DFT code, 6 runs (271 atoms): 344 to 382 s each on 16 vCPUs (AMD EPYC).", "relaxations in r²SCAN and then in HSE06, in our DFT code, 3 runs (81 atoms): 80 to 101 s each on 16 vCPUs (AMD EPYC).", "elastic bands in r²SCAN and then in HSE06, with their ends' relaxations, in our DFT code, 3 runs (81 atoms): 300 to 625 s each on 16 vCPUs (AMD EPYC).", "HSE06 single point, in our DFT code (81 atoms): 56 s on 16 vCPUs (AMD EPYC).", "r²SCAN single points that test a closed shell against spin-polarised states, in our DFT code (271 atoms): 658 s on 16 vCPUs (AMD EPYC).", "r²SCAN and HSE06 single points that test a closed shell against spin-polarised states, in our DFT code, 2 runs (81 atoms): 116 to 185 s each on 16 vCPUs (AMD EPYC)."]}